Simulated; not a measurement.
{"formula": "PdCuGe", "space_group": "C2/m", "property": "relaxed structure and formation energy", "method": {"name": "r²SCAN", "program": "dft", "known_error": "On alloys and other crystals with few anions or none in our tests, it missed measured formation enthalpies by 0.05 eV per atom and volumes by 1.5% on average. Its competing phases and elements may have used any of our builds. Put on one zero, their energies agreed within 0.13 meV per atom in nine of ten, but about one magnetic run in fifty ended in another state."}, "notes": ["A learned potential took the relaxation's first steps, and DFT finished it. No distortion of lower symmetry was looked for, except any that an order of spins or orbitals brings, so the crystal may be unstable against one.", "The hull is built from a list of measured and predicted phases of these elements, in the same method. Most of those were relaxed by a learned potential and then loosely by DFT, which in a few left the potential's cell as it was.", "In our tests the cohesive energies of 22 transition metals missed by 0.4 eV per atom on average, and a compound carries its elements' errors in proportion.", "The states at the Fermi level are averaged over about 0.1 eV.", "The formation energy is relative to fcc Pd (ferromagnetic in r²SCAN, unlike the real metal; the moments lower that metal by about 10 meV per Pd atom), fcc Cu and diamond Ge.", "Our list of phases has no other structure of this formula, so none was compared."], "structure": {"cell": {"a": 8.718, "b": 3.107, "c": 6.574, "beta": 104.17}, "sites": [["Pd", "4i", 0.1691, 0, 0.1378], ["Cu", "4i", 0.3657, 0, 0.5409], ["Ge", "4i", 0.0893, 0, 0.7451]], "relaxed_in": "r²SCAN", "before_relaxation": {"source": "a calculated one from the Alexandria database", "space_group": "C2/m", "cell": {"a": 8.913, "b": 3.09, "c": 6.689, "beta": 104.28}, "sites": [["Pd", "4i", 0.1702, 0, 0.1381], ["Cu", "4i", 0.3662, 0, 0.5394], ["Ge", "4i", 0.0873, 0, 0.7493]]}}, "values": {"formation_energy_eV_per_atom": -0.202, "energy_above_hull_meV_per_atom": 76, "cohesive_energy_eV_per_atom": 4.16, "band_gap_eV": 0.0, "states_at_fermi_level_per_eV_per_atom": 0.23, "unenhanced_sommerfeld_coefficient_mJ_per_K2_per_mol_of_atoms": 0.55, "density_g_per_cm3": 9.33, "volume_Å3_per_atom": 14.39, "magnetic_order": "none", "dimensions_of_bonding": 3, "is_polar": false, "nearest_neighbours_Å": {"Cu–Cu": 2.5, "Pd–Ge": 2.5}, "neighbours": {"Pd": "4 Ge (1 at 2.50, 1 at 2.55 and 2 at 2.58 Å), 3 Cu (2 at 2.70 and 1 at 2.78 Å) and 5 Pd (2 at 2.99, 1 at 3.06 and 2 at 3.11 Å)", "Cu": "3 Cu (2 at 2.50 and 1 at 2.53 Å), 4 Ge (2 at 2.54 and 2 at 2.60 Å) and 3 Pd (2 at 2.70 and 1 at 2.78 Å)", "Ge": "4 Pd (1 at 2.50, 1 at 2.55 and 2 at 2.58 Å) and 4 Cu (2 at 2.54 and 2 at 2.60 Å)"}, "shortest_distances_of_other_pairs_Å": {"Ge–Ge": 3.11}, "lowest_mixture_of_other_formulas": [{"formula": "PdGe", "space_group": "Pnma", "share_of_atoms": 0.667, "formation_energy_eV_per_atom": -0.418, "structure_is_from": "the Materials Project"}, {"formula": "Cu", "share_of_atoms": 0.333}], "energy_above_that_mixture_meV_per_atom": 76}, "notes_on_the_results": {"notes": ["No lower state came from starting with parallel spins.", "Its electrons could fill whole bands, but these overlap the next by at least 1.63 eV."]}, "run_times": {"relaxation_and_ground_state": ["The learned potential PET-MAD, first guess at the structure, which DFT may not use (6 atoms): 12 s on 4 vCPUs (AMD EPYC).", "r²SCAN single point, 5 runs (6 atoms): from 9 s (400 k-points, light settings) to 27 s (1,176 k-points) on 4 vCPUs (AMD EPYC), summing to 80 s.", "r²SCAN relaxation, 2 runs (6 atoms, 6 steps): 10 s (480 k-points) and 17 s (1,176 k-points) on 16 vCPUs (AMD EPYC).", "r²SCAN single point with band energies (6 atoms, 588 k-points, bands at 672 k-points): 24 s on 16 vCPUs (AMD EPYC).", "Together these used 20 vCPU-minutes."]}}